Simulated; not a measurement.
{"formula": "Na2CeNpCl8", "space_group": "P-1", "property": "effective masses", "method": {"name": "r²SCAN+U without spin–orbit coupling or phonons, as the bare bands' conductivity masses, averaged over each edge's carriers at 300 K", "program": "The DFT code and BoltzTraP2 26.3.1"}, "notes": ["A carrier's mass is the harmonic mean over directions.", "The distance to the next band is the least at one k-point, among the states within 0.1 eV of the edge.", "A density-of-states mass is that of one band with both spins which would hold as many carriers.", "The moments are held in their order, which a real crystal may have lost at 300 K. Another order, even of nearly the same energy, can halve or double a heavy mass.", "Values are capped at 50 mₑ. A heavier mass is only rough, and the interpolation's noise can make it far too light.", "These masses can depend strongly on the U, and with the same U two codes differed by a quarter in one of our tests. Real carriers in such a crystal may hop as small polarons, which are left out.", "In reality an actinide's 5f bands are much changed by spin–orbit coupling and by correlation, which are left out, so the figures for any edge that is made of them are only a rough guide.", "Coordinates of k are in the reciprocal axes of the conventional cell.", "The remaining notes are on the crystal's structure and ground state.", "A partly filled 5f shell has several states in r²SCAN, and a calculation can end in one that is up to 0.1 eV per atom above the lowest, with another gap and another ranking of the magnetic orders.", "The ground state's moments on neptunium are the spins alone, without the orbital moments that spin–orbit coupling brings. The real moments on neptunium, and their order, may be quite different, or they may vanish.", "An order of f orbitals can distort a crystal far more here than it really does.", "r²SCAN puts the filled 5f levels of neptunium too high and the empty ones too low, so the real gap may be much wider than r²SCAN's, as it was by 1.5 to 2 eV in our tests of three dioxides.", "With spin–orbit coupling a gap in r²SCAN+U is usually too narrow, so it needn't be nearer the real one than the gap without.", "r²SCAN+U can choose the wrong magnetic order, or give one to a crystal that really has none."], "caution": "Some of these results are doubtful; see the notes after them.", "values": {"electron_mass_mₑ": 14, "electron_masses_by_direction_mₑ": {"along c": 4.6, "at 14° from the normal to the ac plane": "over 50", "at 14° from a": "over 50"}, "electron_density_of_states_mass_mₑ": 11, "effective_density_of_conduction_states_at_300_K_per_cm3": 8.7e+20, "conduction_bottom_at": "zone-boundary point k = (−0.5, 0.5, 0.5)", "distance_to_the_next_conduction_band_of_its_spin_eV": 0.0, "distance_to_the_conduction_bottom_of_the_other_spin_eV": 0.86, "hole_mass_mₑ": 42, "hole_masses_by_direction_mₑ": {"at 3° from [110]": 16, "along c": "over 50", "at 4° from [1−10]": "over 50"}, "hole_density_of_states_mass_mₑ": 11, "effective_density_of_valence_states_at_300_K_per_cm3": 8.7e+20, "valence_top_at": "Γ", "distance_to_the_next_valence_band_of_its_spin_eV": 0.12, "distance_to_the_valence_top_of_the_other_spin_eV": 2.53}, "structure": {"cell": {"a": 6.355, "b": 6.53, "c": 8.577, "alpha": 90.57, "beta": 90.61, "gamma": 92}, "sites": [["Na", "2i", 0.499, 0.4984, 0.749], ["Ce", "1a", 0, 0, 0], ["Np", "1b", 0, 0, 0.5], ["Cl", "2i", 0.2198, 0.8333, 0.7482], ["Cl", "2i", 0.2246, 0.8391, 0.2527], ["Cl", "2i", 0.2718, 0.3275, 0.4954], ["Cl", "2i", 0.2738, 0.3281, 0.9983]], "relaxed_in": "r²SCAN+U (U = 1 eV on Ce)", "starting_structure": "a calculated one from the Alexandria database"}, "ground_state": {"method": "r²SCAN+U", "program": "dft", "energy_above_hull_meV_per_atom": 59, "magnetic_order": "ferromagnetic", "kind_of_order_is_decided_in_this_method": false}, "notes_on_the_results": {"notes": ["Electrons, whose edge lies at the zone-boundary point k = (−0.5, 0.5, 0.5): 4.57 mₑ along c, 500 at 14° from the normal to the ac plane and 1700 at 14° from a, with a harmonic mean of 13.6. Their density-of-states mass, that of one band with both spins which would hold as many carriers as all their valleys do, is 10.7 mₑ. At the edge's own wavevector, the next band of its spin lies 0.14 eV higher. Among the states within 0.1 eV of the edge, that vertical distance falls to zero. The other spin's edge lies about 0.86 eV higher.", "Holes, whose edge lies at Γ: 16.5 mₑ at 3° from [110], 130 along c and 300 at 4° from [1−10], with a harmonic mean of 41.9. Their density-of-states mass, that of one band with both spins which would hold as many carriers as all their valleys do, is 10.6 mₑ. At the edge's own wavevector, the next band of its spin lies 0.18 eV lower. Among the states within 0.1 eV of the edge, that vertical distance falls to about 0.12 eV. The other spin's edge lies about 2.53 eV lower.", "HSE06 puts the conduction bottom at Γ, so the electrons' masses may differ from these.", "The gap of these bands, 1.37 eV, is well under HSE06's, 3.47, so their edges may be other states than the real ones, or have other shapes.", "The conduction band may be cerium's 4f, which r²SCAN misplaces.", "The remaining notes are on the crystal's structure and ground state.", "The magnetic order is undecided, since the lowest states are too close to rank with confidence."], "on_the_method": {"known_error": "We have no test on magnets or on bands as narrow as its electrons' and holes', whose masses depend strongly on the functional and the U, and whose real carriers often hop as small polarons."}}, "run_times": {"this_property": ["r²SCAN+U single point with band energies, 4 runs (12 atoms, 120 k-points, spin-polarised): from 81 s (bands at 76 k-points) to 3.5 min (bands at 320 k-points) on 16 vCPUs, summing to 11 min.", "BoltzTraP2, band interpolation and Boltzmann transport (12 atoms, 8 bands, 350 irreducible k-points): 4 s on 4 vCPUs (AMD EPYC).", "Together these used 3.0 vCPU-hours."]}}